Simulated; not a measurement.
{"material": "amorphous SiO₂/largely crystalline HfO₂ with an oxide layer of 75% Ho and 25% Ba", "family": "dipole layers between amorphous silica and largely crystalline hafnia", "design": {"dopant": "Ba", "codopant": "Ho", "share": 75}, "added_cations_1e14_per_cm2": {"Ba": 1.81, "Ho": 5.44}, "method": "Learned potentials made this structure. NEP89 quenched the two films, and PET-MAD relaxed them, and then, with every mass set to 25 u, melted the middle of the stack at 5000 K, held it at 3200 K for 4.5 ps, cooled it to 1400 K in 9 ps and then to 100 K, and relaxed it. r²SCAN in our DFT code at 500 eV (PAW, Γ point, dipole correction) then relaxed it for up to 12 steps, towards 0.12 eV/Å. Atoms tagged 0 stayed where the potentials put them, and those tagged 2 moved as one body. The undoped stacks' and crystalline oxides' values were calculated beforehand in our DFT code, with the same PAW files. A threshold shift is the vacuum step of a blank, which is the same stack with a layer of HfO₂, less this stack's. The learned potential is poor for open 4f shells, so it melted Y in place of Ho, and only the DFT relaxation tells the two apart. There Ho is trivalent, with its 4f electrons held in the core, so their levels are left out of the gap.", "check_against_measurements": "This method missed its check: for six elements, differences between mean shifts were 0.32 V off, where 0.25 was allowed and predicting no change gives 0.44. That supports a large change's direction, and not its size. The other quantities are unchecked. No measured shift was compared for Ba. No measured shift was compared for Ho.", "limits": "There is no silicon channel, gate metal or fixed charge, and the layer was put at the interface by hand. The potentials have no explicit long-range electrostatics. PET-MAD's energies favour large dipoles more than r²SCAN's do, so it probably exaggerates differences between layers. The slab's free faces can set its gap. The melt's height is fixed by an assumed volume for each oxide, which the added thickness mostly repeats.", "note": "This is one small glass. Its step scatters from glass to glass by 0.6 to 1.2 V, depending on the layer, so only the mean of many is a prediction. A state's shares are as our DFT code divides it among the atoms, and another division would give other shares.", "caution": "Some of these results are doubtful; see the notes after them.", "zero_of_the_shifts": "The blank only adds HfO₂ to HfO₂, which should shift nothing, yet its vacuum step lies 0.26 ± 0.05 V from that of the stack with no layer, for an unknown cause. So the zero of these shifts is unsure by about that much, and those from the blank were mostly more negative than the measured ones.", "threshold_shift_of_all_cells_V": {"mean": -0.553, "standard_error": 0.078, "cells": 128, "mean_from_the_stack_with_no_layer": -0.289}, "r2SCAN": {"vacuum_step_hafnia_less_silica_eV": -1.229, "slab_gap_eV": 3.909, "highest_filled_state_shares": {"Si": 0.04, "O": 0.93, "Hf": 0.0, "Ho": 0.01, "Ba": 0.01}, "lowest_empty_state_shares": {"Si": 0.0, "O": 0.4, "Hf": 0.6, "Ho": 0.0, "Ba": 0.0}, "threshold_shift_V": -0.315, "largest_force_left_eV_per_angstrom": 0.05, "dopants": {"Ba": {"effective_coordination_number": 6.51, "oxygen_bond_angstrom": 2.767, "share_of_its_oxygens_on_Si": 0.73, "share_of_its_oxygens_on_Hf": 0.33}, "Ho": {"effective_coordination_number": 5.08, "oxygen_bond_angstrom": 2.228, "share_of_its_oxygens_on_Si": 0.33, "share_of_its_oxygens_on_Hf": 0.67}}, "Si_O_Si_bridges": 43, "oxygens_on_one_Si": 10, "O_O_bonds": 0}, "structure_from_the_learned_potentials": {"cell_angstrom": [10.5, 10.5, 29.0], "elements": "Si O Si Si Si O O O O Si O O Si O O O O O Si O O Si O O Si Si O Si O Si O O O O Si O O Si O Si O O O Si Si O Si Si Si O Si O O O Si O O O O O O O O Si O O O O O Si O O Hf O Hf O O O O O O Hf O O O Hf Hf O Hf O O Hf Hf Hf O O Hf O Hf O O Hf Hf Hf O Hf O O O Hf O O Hf Hf Hf O O O O O O Hf O O Hf O O O O O O O O O O Hf O O Hf Hf O O O O Ho Ho O Ho O O O Ho O O O O O O O Ho Ba Ho Ba", "tags": "0000100111000100000111001101100111011011100001101100001110011011110010002212121222122121222221112111211221222211221221211221112222211111121111111111111111111111111", "positions_angstrom": [[8.664, 9.329, 6.099], [10.185, 8.838, 6.038], [7.684, 6.596, 5.952], [7.259, 2.282, 8.378], [6.702, 8.06, 11.53], [2.057, 10.131, 6.02], [5.978, 1.662, 7.584], [2.898, 5.93, 11.372], [5.164, 7.488, 11.508], [2.653, 2.358, 9.055], [9.453, 3.037, 5.105], [3.985, 9.291, 7.495], [4.941, 5.082, 6.125], [10.099, 9.501, 9.973], [10.035, 4.465, 7.354], [1.264, 8.725, 8.084], [8.048, 9.364, 7.619], [1.68, 3.224, 8.151], [7.469, 8.053, 8.419], [2.447, 8.653, 13.418], [3.623, 7.302, 9.369], [2.443, 9.865, 12.285], [6.226, 5.941, 5.609], [8.746, 0.332, 5.489], [5.202, 4.288, 9.019], [4.223, 6.511, 10.658], [8.416, 2.32, 7.263], [8.389, 1.941, 11.156], [4.128, 3.055, 9.329], [5.539, 1.998, 6.039], [4.389, 0.881, 5.768], [6.593, 9.938, 14.898], [7.417, 7.33, 12.804], [7.634, 1.47, 9.748], [3.386, 0.126, 6.81], [1.787, 2.482, 10.522], [0.739, 4.882, 9.815], [2.026, 5.938, 5.973], [0.165, 8.773, 14.935], [1.725, 8.377, 14.884], [6.717, 3.718, 8.903], [6.88, 1.986, 5.116], [7.811, 8.13, 5.351], [4.512, 8.522, 8.797], [0.859, 4.606, 8.268], [9.521, 3.086, 10.797], [0.558, 3.313, 11.399], [1.22, 8.806, 6.462], [1.337, 5.872, 10.992], [5.15, 5.243, 10.298], [9.922, 4.499, 5.725], [8.8, 5.603, 5.33], [1.813, 5.718, 7.574], [5.887, 7.891, 8.278], [10.386, 1.11, 13.057], [0.725, 4.849, 12.101], [2.489, 9.14, 16.174], [4.932, 5.23, 7.729], [3.539, 5.602, 5.507], [0.768, 7.292, 10.525], [2.154, 9.379, 10.737], [0.9, 5.006, 5.209], [4.844, 9.701, 9.826], [0.961, 8.807, 9.707], [7.598, 7.874, 10.09], [9.311, 0.796, 11.855], [4.967, 3.49, 5.815], [1.839, 7.519, 5.72], [3.737, 0.278, 12.409], [8.409, 1.913, 5.692], [7.998, 6.759, 7.567], [3.024, 1.074, 8.053], [6.249, 5.169, 22.369], [7.36, 3.419, 22.078], [4.856, 10.441, 19.752], [10.082, 10.416, 21.881], [0.75, 10.464, 18.082], [7.691, 1.67, 23.892], [6.013, 7.106, 17.968], [4.882, 1.666, 23.844], [10.081, 3.412, 21.877], [3.584, 10.416, 23.467], [3.297, 3.572, 18.456], [2.112, 10.415, 22.075], [7.362, 10.421, 22.079], [3.71, 6.291, 16.178], [0.997, 1.666, 22.358], [5.648, 5.07, 20.044], [0.999, 8.666, 22.36], [2.44, 8.667, 23.89], [2.44, 1.669, 23.884], [8.836, 3.416, 23.465], [0.999, 5.165, 22.359], [9.968, 3.351, 19.681], [8.322, 3.748, 18.533], [4.831, 7.776, 15.424], [6.25, 8.67, 22.367], [0.891, 8.669, 20.152], [10.029, 7.002, 19.736], [7.146, 2.143, 12.183], [4.833, 10.419, 21.884], [1.863, 8.613, 18.129], [7.461, 1.711, 18.326], [8.836, 10.418, 23.467], [7.693, 5.167, 23.895], [9.946, 10.42, 19.778], [10.134, 1.667, 23.837], [4.883, 5.168, 23.843], [2.111, 6.916, 22.077], [6.246, 1.669, 22.368], [8.094, 1.623, 16.466], [0.553, 3.114, 18.023], [3.585, 6.915, 23.469], [3.582, 3.416, 23.468], [4.256, 3.161, 16.5], [10.079, 6.915, 21.877], [4.883, 8.666, 23.84], [5.228, 1.896, 15.26], [2.44, 5.166, 23.889], [1.952, 6.799, 15.183], [6.031, 8.731, 20.196], [8.839, 6.916, 23.468], [7.693, 8.672, 23.894], [3.53, 1.478, 19.867], [2.055, 1.858, 18.477], [3.249, 1.337, 16.96], [4.832, 6.917, 21.884], [10.134, 5.164, 23.834], [4.832, 3.416, 21.885], [2.112, 3.418, 22.072], [10.135, 8.662, 23.836], [0.813, 1.666, 20.221], [3.488, 9.097, 19.227], [5.881, 10.452, 17.991], [6.104, 1.656, 20.202], [7.466, 8.477, 18.516], [0.358, 5.165, 20.187], [7.361, 6.92, 22.084], [7.027, 5.229, 17.703], [4.789, 3.242, 19.747], [8.156, 8.479, 16.625], [5.278, 5.007, 16.52], [7.93, 5.656, 16.063], [8.512, 10.352, 18.314], [9.489, 10.175, 16.288], [4.693, 10.204, 15.971], [8.818, 1.659, 19.906], [4.602, 7.032, 19.6], [0.368, 7.32, 17.939], [9.536, 0.882, 14.388], [8.299, 6.519, 18.849], [5.47, 0.594, 11.185], [8.845, 8.678, 20.05], [3.064, 6.845, 17.971], [6.806, 9.634, 11.862], [5.863, 3.045, 17.997], [2.908, 4.405, 15.776], [1.062, 0.066, 12.812], [0.497, 2.578, 12.868], [6.938, 7.591, 15.028], [0.179, 5.133, 16.18], [7.196, 1.419, 14.467], [9.601, 8.63, 12.224]]}, "structure_after_r2SCAN": {"cell_angstrom": [10.5, 10.5, 29.0], "elements": "Si O Si Si Si O O O O Si O O Si O O O O O Si O O Si O O Si Si O Si O Si O O O O Si O O Si O Si O O O Si Si O Si Si Si O Si O O O Si O O O O O O O O Si O O O O O Si O O Hf O Hf O O O O O O Hf O O O Hf Hf O Hf O O Hf Hf Hf O O Hf O Hf O O Hf Hf Hf O Hf O O O Hf O O Hf Hf Hf O O O O O O Hf O O Hf O O O O O O O O O O Hf O O Hf Hf O O O O Ho Ho O Ho O O O Ho O O O O O O O Ho Ba Ho Ba", "tags": "0000100111000100000111001101100111011011100001101100001110011011110010002212121222122121222221112111211221222211221221211221112222211111121111111111111111111111111", "positions_angstrom": [[8.664, 9.329, 6.099], [10.185, 8.838, 6.038], [7.684, 6.596, 5.952], [7.259, 2.282, 8.378], [6.738, 8.03, 11.505], [2.057, 10.131, 6.02], [5.978, 1.662, 7.584], [2.966, 5.843, 11.356], [5.182, 7.514, 11.495], [2.665, 2.358, 9.043], [9.453, 3.037, 5.105], [3.985, 9.291, 7.495], [4.941, 5.082, 6.125], [10.109, 9.404, 9.964], [10.035, 4.465, 7.354], [1.264, 8.725, 8.084], [8.048, 9.364, 7.619], [1.68, 3.224, 8.151], [7.469, 8.053, 8.419], [2.607, 8.389, 13.066], [3.648, 7.285, 9.375], [2.61, 9.719, 12.1], [6.226, 5.941, 5.609], [8.746, 0.332, 5.489], [5.216, 4.297, 9.019], [4.266, 6.501, 10.66], [8.416, 2.32, 7.263], [8.492, 1.88, 11.083], [4.125, 3.084, 9.307], [5.539, 1.998, 6.039], [4.389, 0.881, 5.768], [6.918, 9.247, 14.713], [7.505, 7.128, 12.608], [7.711, 1.434, 9.686], [3.386, 0.126, 6.81], [1.821, 2.46, 10.523], [0.755, 4.894, 9.813], [2.026, 5.938, 5.973], [0.384, 8.287, 14.579], [1.938, 7.888, 14.49], [6.724, 3.702, 8.924], [6.88, 1.986, 5.116], [7.811, 8.13, 5.351], [4.512, 8.522, 8.797], [0.859, 4.606, 8.268], [9.576, 3.082, 10.788], [0.606, 3.258, 11.41], [1.22, 8.806, 6.462], [1.402, 5.826, 11.0], [5.219, 5.255, 10.296], [9.922, 4.499, 5.725], [8.8, 5.603, 5.33], [1.813, 5.718, 7.574], [5.887, 7.891, 8.278], [10.553, 0.928, 12.895], [0.799, 4.779, 12.111], [2.727, 8.539, 15.795], [4.932, 5.23, 7.729], [3.539, 5.602, 5.507], [0.873, 7.271, 10.574], [2.268, 9.389, 10.531], [0.9, 5.006, 5.209], [4.931, 9.698, 9.8], [0.99, 8.762, 9.688], [7.61, 7.912, 10.066], [9.469, 0.732, 11.68], [4.967, 3.49, 5.815], [1.839, 7.519, 5.72], [3.908, 0.101, 12.326], [8.409, 1.913, 5.692], [7.998, 6.759, 7.567], [3.024, 1.074, 8.053], [6.447, 4.473, 21.846], [7.559, 2.723, 21.555], [5.01, 9.746, 19.245], [10.28, 9.72, 21.358], [0.875, 9.765, 17.568], [7.889, 0.974, 23.369], [6.238, 6.446, 17.444], [5.08, 0.97, 23.321], [10.279, 2.716, 21.354], [3.783, 9.72, 22.944], [3.451, 2.908, 17.916], [2.31, 9.719, 21.552], [7.56, 9.725, 21.556], [3.891, 5.667, 15.636], [1.195, 0.97, 21.835], [5.824, 4.39, 19.491], [1.197, 7.97, 21.837], [2.638, 7.971, 23.367], [2.638, 0.973, 23.361], [9.035, 2.72, 22.942], [1.197, 4.469, 21.836], [10.168, 2.668, 19.165], [8.471, 3.066, 18.112], [4.998, 7.186, 14.965], [6.448, 7.974, 21.844], [1.095, 7.969, 19.637], [10.247, 6.278, 19.221], [7.259, 1.997, 12.114], [5.031, 9.723, 21.362], [2.047, 7.905, 17.676], [7.607, 1.061, 17.914], [9.034, 9.722, 22.944], [7.891, 4.471, 23.372], [10.123, 9.745, 19.285], [10.332, 0.971, 23.314], [5.081, 4.472, 23.32], [2.309, 6.22, 21.554], [6.444, 0.973, 21.845], [8.239, 0.986, 16.075], [0.71, 2.434, 17.478], [3.783, 6.219, 22.946], [3.781, 2.72, 22.945], [4.424, 2.528, 15.959], [10.278, 6.219, 21.354], [5.081, 7.97, 23.317], [5.43, 1.229, 14.78], [2.638, 4.47, 23.366], [2.166, 6.286, 14.624], [6.224, 8.041, 19.679], [9.037, 6.22, 22.945], [7.891, 7.976, 23.371], [3.704, 0.791, 19.295], [2.221, 1.189, 17.917], [3.383, 0.716, 16.375], [5.03, 6.22, 21.361], [10.333, 4.468, 23.311], [5.03, 2.72, 21.362], [2.31, 2.722, 21.549], [10.333, 7.965, 23.313], [1.014, 0.985, 19.69], [3.667, 8.376, 18.785], [5.964, 9.839, 17.484], [6.266, 0.98, 19.697], [7.697, 7.756, 18.09], [0.592, 4.458, 19.682], [7.559, 6.224, 21.561], [7.203, 4.526, 17.245], [4.938, 2.566, 19.215], [8.496, 7.741, 16.262], [5.45, 4.379, 16.02], [8.135, 4.974, 15.637], [8.594, 9.683, 17.914], [9.606, 9.563, 15.929], [4.882, 9.588, 15.519], [9.021, 0.988, 19.445], [4.815, 6.355, 19.067], [0.61, 6.56, 17.443], [9.724, 0.406, 14.141], [8.482, 5.793, 18.422], [5.568, 0.582, 11.14], [9.085, 7.968, 19.574], [3.293, 6.181, 17.452], [6.865, 9.605, 11.927], [6.016, 2.392, 17.487], [3.103, 3.78, 15.18], [1.288, -0.019, 12.643], [0.526, 2.473, 12.869], [7.114, 6.95, 14.784], [0.392, 4.456, 15.517], [7.386, 0.714, 14.1], [9.627, 8.51, 12.204]]}, "notes_on_the_results": {"known_limit": "Where our DFT code holds a lanthanide's 4f shell in the core, it uses pslibrary's PAW files with an added f projector. That projector was set by agreement with VASP, so a repeat in VASP isn't wholly independent. "}, "run_times": ["melt and quench of 2 cells with the learned potential PET-MAD, 64 runs (163 atoms): 2,783 to 5,676 s each on 4 vCPUs (AMD EPYC, Intel Xeon).", "r²SCAN relaxation in our DFT code, 128 runs (163 atoms): 131 to 1,271 s each on 16 vCPUs (AMD EPYC, Intel Xeon).", "HSE06 single point in our DFT code, 4 runs (163 atoms): 660 to 1,453 s each on 16 vCPUs (Intel Xeon)."]}